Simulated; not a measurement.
{"formula": "Na2TiGeS5", "space_group": "Cmc2_1", "property": "band gap", "method": {"name": "HSE06, without phonons or spin–orbit coupling, but for the values that name the coupling", "program": "dft", "known_error": "In our tests on 150 semiconductors to which it gave 1 to 4 eV, HSE06 missed the measured gap by 0.3 eV on average, and was up to about 1 eV too narrow in ionic ones."}, "notes": ["Coordinates of k are in the reciprocal axes of the conventional cell."], "structure": {"cell": {"a": 3.57, "b": 17.133, "c": 12.598}, "sites": [["Na", "4a", 0, 0.1074, 0], ["Na", "4a", 0, 0.1255, 0.3491], ["Ti", "4a", 0, 0.2272, 0.6232], ["Ge", "4a", 0, 0.4325, 0.2398], ["S", "4a", 0, 0.052, 0.6274], ["S", "4a", 0, 0.2848, 0.9984], ["S", "4a", 0, 0.3038, 0.2626], ["S", "4a", 0, 0.3508, 0.6653], ["S", "4a", 0, 0.4943, 0.3862]], "relaxed_in": "r²SCAN", "starting_structure": "a calculated one from the Alexandria database"}, "values": {"band_gap_eV": 2.14, "gap_type": "direct", "valence_top_at": "Γ", "conduction_bottom_at": "Γ", "least_direct_gap_eV": 2.14, "band_gap_with_spin_orbit_eV": 2.14}, "ground_state": {"method": "r²SCAN", "program": "dft", "energy_above_hull_meV_per_atom": 32, "band_gap_eV": 1.39, "magnetic_order": "none"}, "notes_on_the_results": {"notes": ["The valence bands are as high at the zone-boundary point k = (0, 1, 0), to within 0.01 eV.", "Spin–orbit coupling doesn't change the gap in r²SCAN on this structure, and so is taken not to change HSE06's."]}, "run_times": {"this_property": ["HSE06 single point with band energies (18 atoms, 81 k-points, bands at 3 k-points): 51 s on 32 vCPUs (Intel Xeon).", "r²SCAN+SOC single point with band energies (18 atoms, 40 k-points, with a search for the band edges over many further k-points): 96 s on 16 vCPUs (Intel Xeon).", "Together these used 53 vCPU-minutes.", "Of these, the runs added for a study of the band edges with spin–orbit coupling (methods run: r²SCAN+SOC) used 26 vCPU-minutes.", "A calculation may also rest on runs that weren't added for it."]}}